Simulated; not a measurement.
{"formula": "SnO", "space_group": "P4/nmm", "property": "a dopant's or impurity's charge states, levels and formation energy", "of": {"defect": "interstitial Na"}, "series": ["Guests between the atoms in SnO (P4/nmm)", "Na between the atoms in different crystals"], "results": {"r²SCAN+rVV10": {"method": {"name": "r²SCAN+rVV10 supercell at one k-point, searched from several starting structures in PBEsol, corrected for its size, and set against HSE06's band edges, with the energies of the states that are stable or nearly so from a larger supercell of 100 atoms at four k-points", "program": "VASP 6.6.1 for the supercells and the alignment of the band edges, and our DFT code for the host's permittivities, gap in HSE06 and competing phases, with our own scripts for the search, the relaxations and the size correction", "known_error": "As it's run here, against 10 measured levels of interstitials (all in Si or Ge), this method was 0.08 eV off on average, or 7% of the gap (18% at worst), where guessing mid-gap is 27% off. Any that it didn't find in the gap (2) count as at its edge. That passed our mark. For impurities of all sorts it missed our pass mark in Ge, since it lacked over a fifth of the levels and it often mistook the change from one guest to another: 29 levels were 24% of the gap off on average, and mostly too high. The tests of the method as it's run here weren't blind: the calculation, and our rules for which values count, were refined after results on those cases had been seen, though nothing was fitted to them. Formation energies were checked only for 8 interstitial 3d metals in Si, and were 0.43 eV (16%) from measured ones on average, and mostly too low.", "formation_energies": "They are VASP's, all raised by 0.01 eV, which is our DFT code's difference from it on single points at a charge of +1, each with its own elements. That is because VASP's PAW files here are lighter."}, "values": {"host_band_gap_in_HSE06_eV": 0.27, "stable_charges": [1, 0], "transition_levels": [{"charges": "+1/0", "rests_on": "a hydrogen-like model with r²SCAN's band mass", "above_valence_band_eV": 0.26, "below_conduction_band_eV": 0.01, "kind": "shallow donor"}], "formation_energy_with_fermi_level_at_valence_band_top_eV": {"+1": 2.37, "0": 2.63}, "formation_energy_with_fermi_level_in_mid_gap_eV": 2.5, "growth_for_these_energies": {"favours_the_defect": "most", "chemical_potentials_from_elements_at_0_K_eV": {"Na": -1.54}, "in_equilibrium_with": ["the phases into which the crystal would decompose, in its place", "elemental Sn", "solid SnO₂ from the Materials Project", "solid Na₂SnO₃ from the Materials Project"]}}, "bader_charges": {"method": "Bader's partition of r²SCAN+rVV10's density in our DFT code, on VASP's structures and spins, in units of e. They are usually much smaller than formal charges.", "by_the_cell's_charge": {"+1": {"guest": 0.8, "nearest_neighbours": [{"element": "Sn", "count": 4, "mean_charge": 1.3, "in_the_perfect_crystal": 1.33}, {"element": "O", "count": 4, "mean_charge": -1.33, "in_the_perfect_crystal": -1.33}]}}}, "second_code": {"method": "Our DFT code repeated the stable states in r²SCAN+rVV10 as single points on VASP's structures and spins, with its own PAW files and its own energies of the elements. It then searched each for a lower electronic state, with the spin free and the atoms held. The structures, the band edges, any change in a larger supercell and any hydrogen-like estimate are taken from the first calculation, so those aren't checked.", "formation_energy_from_the_elements_in_mid_gap": {"VASP_eV": 0.94, "dft_eV": 0.96, "difference_as_percent": 1.5}, "search_by_charge": {"+1": "It found no state more than 0.05 eV lower."}}}, "HSE06": {"method": {"name": "HSE06 supercell at one k-point, with the atoms relaxed from where r²SCAN+rVV10 left them after a search in PBEsol, and corrected for its size, with r²SCAN+rVV10's changes of energy in a larger supercell of 100 atoms at four k-points", "program": "Our DFT code, after the semilocal runs in VASP 6.6.1, with our own scripts for the search, the relaxations and the size correction", "known_error": "As it's run here, against 9 measured levels of interstitials (all in Si or Ge), this method was 0.13 eV off on average, or 12% of the gap (28% at worst), where guessing mid-gap is 26% off. Any that it didn't find in the gap (2) count as at its edge. That missed our pass mark, since it lacked over a fifth of the levels. It gave no value for 1 more. For impurities of all sorts it missed our pass mark in Ge, since it lacked over a fifth of the levels and it often mistook the change from one guest to another: 30 levels were 24% of the gap off on average, and mostly too high. The tests of the method as it's run here weren't blind: the calculation, and our rules for which values count, were refined after results on those cases had been seen, though nothing was fitted to them."}, "values": {"host_band_gap_eV": 0.33, "stable_charges": [1, 0], "transition_levels": [{"charges": "+1/0", "rests_on": "a hydrogen-like model with r²SCAN's band mass", "above_valence_band_eV": 0.32, "below_conduction_band_eV": 0.01, "kind": "shallow donor"}]}}, "DD-RSH-CAM": {"method": {"name": "DD-RSH-CAM supercell at one k-point, with the atoms relaxed from where r²SCAN+rVV10 left them after a search in PBEsol, and corrected for its size, with r²SCAN+rVV10's changes of energy in a larger supercell of 100 atoms at four k-points", "program": "Our DFT code, after the semilocal runs in VASP 6.6.1, with our own scripts for the search, the relaxations and the size correction", "known_error": "As it's run here, against 9 measured levels of interstitials (all in Si or Ge), this method was 0.23 eV off on average, or 20% of the gap (54% at worst), and mostly too high, where guessing mid-gap is 26% off. Any that it didn't find in the gap (2) count as at its edge. That missed our pass mark, since it lacked over a fifth of the levels. It gave no value for 1 more. For impurities of all sorts it missed our pass mark in Ge, since it lacked over a fifth of the levels and it often mistook the change from one guest to another: 30 levels were 23% of the gap off on average, and mostly too high. The tests of the method as it's run here weren't blind: the calculation, and our rules for which values count, were refined after results on those cases had been seen, though nothing was fitted to them."}, "values": {"host_band_gap_eV": 0.56, "stable_charges": [1, 0], "transition_levels": [{"charges": "+1/0", "rests_on": "a hydrogen-like model with r²SCAN's band mass", "above_valence_band_eV": 0.55, "below_conduction_band_eV": 0.01, "kind": "shallow donor"}]}}}, "agreement": "The functionals r²SCAN+rVV10, HSE06 and DD-RSH-CAM agree that this defect can turn positive (a donor level), and that it is stable at a charge of +1 and 0. A level counts here however deep it is, and needn't dope the crystal. The one level that can be compared is (+1/0): r²SCAN+rVV10, HSE06 and DD-RSH-CAM make it shallow by the same hydrogen-like model, and differ by 2% of the gap. These results aren't independent: the hybrids start from r²SCAN+rVV10's structures and spins, or from each other's, and try no other charge, and r²SCAN+rVV10 takes HSE06's band edges.", "formation_energy_from_the_elements_in_mid_gap": {"about": "The guest comes from its element at 0 K, and any atom that it replaces returns to its own, so no compound limits their chemical potentials. The Fermi level is in the middle of HSE06's gap, and each method has its own lowest charge there. The elements have r²SCAN's structures and magnetic orders in each method, but for weak moments and moves worth under 0.05 eV, and any change that r²SCAN found in a larger supercell is added in each. Unless it's noted otherwise, the r²SCAN and rev-vdW-DF2 values are VASP's, shifted by our DFT code's difference from it on single points in r²SCAN. The HSE06 value comes from the same code and supercells as its levels, with no dispersion forces. The rev-vdW-DF2 value comes from single points in VASP on r²SCAN's structures and spins, at each charge within 0.5 eV of the lowest in r²SCAN. HSE06's and rev-vdW-DF2's formation energies haven't been checked against measurements.", "r²SCAN+rVV10": {"program": "VASP, shifted towards our DFT code", "charge": 1, "energy_eV": 0.96}, "HSE06": {"program": "our DFT code", "charge": 1, "energy_eV": 1.27, "by_charge_with_fermi_level_at_valence_band_top_eV": {"+1": 1.1}}, "rev-vdW-DF2": {"program": "VASP, shifted towards our DFT code", "charge": 1, "energy_eV": 1.24}, "agreement": {"on_the_sign": "they agree", "spread_eV": 0.31, "spread_as_percent_of_the_mean_size": 27}}, "explaining_quantities": {"about": "These are for the first supercell, and the charges that came out stable, except those whose energy is only an estimate. Each functional relaxes from the last one's structure, and stops once it's predicted to gain under 8 meV more (16 in r²SCAN, after its first step), so distances may be a few hundredths of an Å off its own minimum, or still the last one's. One k-point can split bonds that should be equal, by as much as 6% for a soft centre in a narrow gap, and so a splitting of that size doesn't show a real distortion. A guest's move off its site may be false too. Orbitals are Kohn–Sham ones at the supercell's one k-point, which misses the band edges, and count from that functional's own valence-band top with no correction for the cell's charge, so they aren't transition levels. The nearest atoms needn't all be bonded.", "host_band_edges_on_r²SCAN+rVV10's_structure_with_the_mean_potentials_aligned": {"r²SCAN+rVV10": {"valence_band_top_eV": 0.0, "conduction_band_bottom_eV": 0.03}, "HSE06": {"valence_band_top_eV": -0.16, "conduction_band_bottom_eV": 0.11}}, "host_static_permittivity_in_r²SCAN_principal_values": [12.6, 22.2, 22.2], "r²SCAN+rVV10": {"moments_and_shares": "within VASP's atomic spheres", "by_charge": {"+1": {"no_atom_moved_in_this_functional": true, "nearest_atoms_Å": {"O": [2.32, 2.32, 2.33, 2.33], "Sn": [2.67, 2.7, 2.83, 2.83, 2.84, 2.84]}, "largest_move_of_a_host_atom_Å": 0.42, "the_cell's_moment_μB": 0, "highest_filled_orbital": {"eV": -0.28, "percent_on_the_guest": 0}, "lowest_empty_orbital": {"eV": 1.02, "percent_on_the_guest": 0}}}}, "HSE06": {"moments_and_shares": "Hirshfeld's and Voronoi's, in our DFT code", "by_charge": {"+1": {"nearest_atoms_Å": {"O": [2.34, 2.35, 2.35, 2.35], "Sn": [2.67, 2.68, 2.83, 2.83, 2.84, 2.84]}, "largest_move_of_a_host_atom_Å": 0.41, "the_cell's_moment_μB": 0, "highest_filled_orbital": {"eV": -0.33, "percent_on_the_guest": 0}, "lowest_empty_orbital": {"eV": 1.41, "percent_on_the_guest": 2}}}}, "DD-RSH-CAM": {"moments_and_shares": "Hirshfeld's and Voronoi's, in our DFT code", "by_charge": {"+1": {"nearest_atoms_Å": {"O": [2.34, 2.35, 2.36, 2.36], "Sn": [2.67, 2.69, 2.83, 2.83, 2.84, 2.84]}, "largest_move_of_a_host_atom_Å": 0.41, "the_cell's_moment_μB": 0, "highest_filled_orbital": {"eV": -0.31, "percent_on_the_guest": 1}, "lowest_empty_orbital": {"eV": 1.67, "percent_on_the_guest": 2}}}}}, "structure": {"host": {"relaxed_in": "r²SCAN+rVV10", "relaxed_by": "our DFT code", "origin_choice": 2, "cell": {"a": 3.795, "c": 4.767}, "sites": [["Sn", "2c", 0.25, 0.25, 0.2403], ["O", "2a", 0.75, 0.25, 0]], "starting_structure": "a measured one from the Crystallography Open Database"}, "defect_in_r²SCAN+rVV10": {"supercell_vectors_Å": [[7.589, -3.795, 4.767], [3.795, 7.589, -4.767], [-3.795, 7.589, 4.767]], "the_16_nearest_atoms_from_the_guest_by_charge_Å": {"+1": [["O", 0.01, -1.88, -1.36], ["O", 0.0, 1.89, -1.36], ["O", 1.89, 0.01, -1.36], ["O", -1.88, 0.0, -1.37], ["Sn", 0.0, 0.01, -2.67], ["Sn", -0.02, -0.01, 2.7], ["Sn", 2.0, -1.98, -0.23], ["Sn", -1.99, 2.0, -0.23], ["Sn", -2.01, -2.0, -0.25], ["Sn", 2.01, 2.0, -0.24], ["O", 1.92, 0.01, 3.66], ["O", -0.01, 1.9, 3.69], ["O", -1.94, -0.01, 3.68], ["O", 0.0, -1.91, 3.69], ["Sn", 0.02, 3.68, 2.32], ["Sn", 0.04, -3.69, 2.31]]}}}, "notes": {"on all the methods": ["Charges from +1 to −1 were calculated, in a supercell of 48 atoms whose images lie 9.7 Å apart. There, at one mean-value k-point, away from Γ, VASP relaxed 18 defect structures with PBEsol, and then, with r²SCAN+rVV10, the best at each charge that the defect held. A relaxation stops, often at its first step in the second functional, once it is predicted to gain under 4 meV more in the first or 8 meV in the second (16 after its first step), and that gain is counted. One that runs out of steps may have up to 50 meV left. The size correction (after Kumagai and Oba) uses a static permittivity of 13 to 22 by axis. That permittivity may not be converged. Of the structures in PBEsol, 12 began from random places, at a charge of +1. Where PBEsol left other forms near the best there, the lowest few were relaxed in r²SCAN+rVV10 too. That stage found no clearly lower state that is counted.", "Only its likeliest places and some random ones were calculated, so a lower one may have been missed.", "A guest that takes a host atom's site, and leaves that atom between the others, can count as this defect too, but the search often misses such forms. The values aren't compared with those of the two as separate defects, which may cost less.", "With so narrow a gap in r²SCAN the bands are far from parabolic, so the band mass is rough, and so is a shallow level's depth.", "Only the nearest neighbours are listed, so longer bonds may be left out.", "Every value leaves out spin–orbit coupling.", "The host was relaxed with its symmetry kept. On a coarser k-mesh that both codes took, VASP's gap with the supercell's PAW files differs from our DFT code's in HSE06 by +0.017 eV (+6.2%), and in DD-RSH-CAM by +0.030 eV (+8.4%).", "DD-RSH-CAM's share of exact exchange comes from the electronic permittivity in r²SCAN, and wasn't made self-consistent. Fitted to the screening in the random-phase approximation on r²SCAN's bands, its inverse range is 1.30 Å⁻¹.", "The search can still miss a lower structure. In 91 settled defects of a random sample, twelve further random starting structures at each charge that they held lowered the least energy at some Fermi level by over 0.1 eV in 11, in r²SCAN's first supercell. The median of those falls was 0.4 eV (17% of the gap), and the largest 1.9 eV. Counting unstable charges too, 27 of 424 states fell by over 0.1 eV. This record's values include no such further random structures.", "To scale any error here, 0.1 eV is 37% of this crystal's gap in HSE06. The tests and other runs of ours that the methods' notes cite mostly used earlier builds of the programs."], "on r²SCAN+rVV10": ["Aligned by the mean electrostatic potential, HSE06's valence-band top lies 0.16 eV below r²SCAN+rVV10's, and its conduction-band bottom 0.08 eV above r²SCAN+rVV10's, whose gap is 0.03 eV with the supercell's settings. Since its bands meet or nearly do, r²SCAN+rVV10's edges needn't be the same states as HSE06's, so whatever rests on them is rough. Unless it is said below, a deep level stays put while those edges move, so its depth changes by that edge's shift.", "With r²SCAN+rVV10, VASP also relaxed the states that are stable or nearly so in a larger supercell, of 100 atoms whose images lie 12.3 Å apart, and corrected them likewise. That changed their energies by −0.04 eV at +1. In that cell they and the perfect crystal were last relaxed with four k-points in place of one, which by itself changed their energies by up to 0.01 eV. The results include those changes, while the structures are the first cell's. Any other charge takes the change of the nearest one that was repeated. Counting from the valence-band top, the first cell alone gave (+1/0) shallow, about 0.011 eV from the conduction-band bottom by a hydrogen-like model.", "The level (+1/0) is shallow: no deeper state of its electron was found by a search that began in PBEsol, and a hydrogen-like model with a calculated band mass of 0.28 free-electron masses binds it by roughly 0.011 eV.", "At a charge of +1, it has 4 O at 2.33 Å and 4 Sn at 2.67 to 2.83 Å.", "These energies put the crystal 40 meV per atom above its competing phases of other formulas, so it is taken as level with them, which narrows the chemical potentials' range or fixes them. From its element at 0 K, whatever else that would form, it costs 1.54 eV less.", "O₂ is taken as no richer than at 1000 K and 1 bar, and all else is at 0 K.", "The chemical potentials rest on energies at 0 K in r²SCAN+rVV10, by our DFT code, of the elements, the host and any competing phases, each relaxed within its symmetry and searched for lower magnetic states in small cells. Those phases were picked from lists of known and predicted crystals by earlier calculations and learned potentials' estimates, so one may have been missed. Unmeasured cells that seem to be only the host with a little of the guest weren't counted.", "The potentials depend on a compound of which our lists have no measured structure. If it isn't really so stable, the defect would usually cost less."], "on HSE06": ["Our DFT code then relaxed the perfect cell and two of the defect's structures in HSE06, on the same lattice but without dispersion forces. The perfect cell's atoms moved by up to 0.01 Å, which gained 0.05 eV, and the defect's structures were given the same moves beforehand. The valence-band top and the gap of 0.33 eV are HSE06's by our DFT code for the crystal's own cell, whose atoms were relaxed likewise, but on a k-mesh and with its symmetry kept. That widened the gap by 0.06 eV.", "At each structure's end our DFT code searched for a lower electronic state, with the net spin free. The atoms were held in that search, so it can miss a state that is lower only once they have moved. For the states that count it found none more than 0.03 eV lower.", "With r²SCAN+rVV10, VASP also relaxed the states that are stable or nearly so in a larger supercell, of 100 atoms whose images lie 12.3 Å apart, and corrected them likewise. That changed their energies by −0.04 eV at +1. In that cell they and the perfect crystal were last relaxed with four k-points in place of one, which by itself changed their energies by up to 0.01 eV. HSE06 wasn't run in that cell, and its energies at those charges are given the same changes. Any other charge takes the change of the nearest one that was repeated.", "As the Fermi level rises through the gap, the defect's charge goes from +1 to 0. (+1/0) is shallow: no deeper state of its electron was found, and a hydrogen-like model with a calculated band mass of 0.28 free-electron masses binds it by roughly 0.011 eV. No negative state was found to be stable in the gap.", "Counting from the valence-band top, the study from r²SCAN+rVV10's energies, in HSE06's gap of 0.27 eV on r²SCAN's structure, has (+1/0) shallow, about 0.011 eV from the conduction-band bottom by a hydrogen-like model.", "At a charge of +1, it has 4 O at 2.35 Å and 6 Sn at 2.67 to 2.84 Å.", "In HSE06 some of the charge is in a band at a charge of 0, so that state is left out.", "The defect's own relaxation in HSE06 gained 0.02 eV at +1.", "These further numbers aren't settled. A state at a charge of 0 isn't counted, since some of the charge is in a band. If it is counted, then by HSE06's own states, at +1 and 0, (+1/0) lies 0.80 eV inside the conduction band. The energy of so spread an electron depends on the cell. At its one k-point, the perfect crystal's lowest empty level lies 1.14 eV above the conduction-band bottom, and the electron gains up to 0.16 eV by exchange with itself.", "A shallow level's depth isn't the hybrid's own, since the model takes the mass and permittivity that the study in r²SCAN used."], "on DD-RSH-CAM": ["Our DFT code then relaxed the perfect cell and two of the defect's structures in DD-RSH-CAM, on the same lattice but without dispersion forces. The perfect cell's atoms moved by up to 0.03 Å, which gained 0.26 eV, and the defect's structures were given the same moves beforehand. The valence-band top and the gap of 0.56 eV are DD-RSH-CAM's by our DFT code for the crystal's own cell, whose atoms were relaxed likewise, but on a k-mesh and with its symmetry kept. That widened the gap by 0.20 eV. DD-RSH-CAM's share of exact exchange falls from 100% at short range to 13% at long range, which is the inverse of the crystal's electronic permittivity, and is half way between at 0.4 Å.", "At each structure's end our DFT code searched for a lower electronic state, with the net spin free. The atoms were held in that search, so it can miss a state that is lower only once they have moved. For the states that count it found none more than 0.03 eV lower.", "With r²SCAN+rVV10, VASP also relaxed the states that are stable or nearly so in a larger supercell, of 100 atoms whose images lie 12.3 Å apart, and corrected them likewise. That changed their energies by −0.04 eV at +1. In that cell they and the perfect crystal were last relaxed with four k-points in place of one, which by itself changed their energies by up to 0.01 eV. DD-RSH-CAM wasn't run in that cell, and its energies at those charges are given the same changes. Any other charge takes the change of the nearest one that was repeated.", "As the Fermi level rises through the gap, the defect's charge goes from +1 to 0. (+1/0) is shallow: no deeper state of its electron was found, and a hydrogen-like model with a calculated band mass of 0.28 free-electron masses binds it by roughly 0.011 eV. No negative state was found to be stable in the gap.", "Counting from the valence-band top, the study from r²SCAN+rVV10's energies, in HSE06's gap of 0.3 eV, has (+1/0) shallow, about 0.011 eV from the conduction-band bottom by a hydrogen-like model.", "At a charge of +1, it has 4 O at 2.35 Å and 6 Sn at 2.67 to 2.84 Å.", "In DD-RSH-CAM some of the charge is in a band at a charge of 0, so that state is left out.", "The defect's own relaxation in DD-RSH-CAM gained 0.02 eV at +1.", "These further numbers aren't settled. A state at a charge of 0 isn't counted, since some of the charge is in a band. If it is counted, then by DD-RSH-CAM's own states, at +1 and 0, (+1/0) lies 0.71 eV inside the conduction band. The energy of so spread an electron depends on the cell. At its one k-point, the perfect crystal's lowest empty level lies 1.17 eV above the conduction-band bottom, and the electron gains up to 0.26 eV by exchange with itself.", "A shallow level's depth isn't the hybrid's own, since the model takes the mass and permittivity that the study in r²SCAN used. In our tests on oxides of Zn, Cd or main-group metals, DD-RSH-CAM's gap was usually wider than the measured one, in nine of them by 0.7 eV on average. So this gap may be too wide, and levels may lie nearer one edge or both than is given."]}, "run_times": ["HSE06 single point, with a search for lower states, in our DFT code (48 atoms): 192 s on 8 vCPUs (AMD EPYC).", "HSE06 relaxation, with a search for lower states, in our DFT code, 3 runs (48 to 49 atoms): 207 to 371 s each on 8 vCPUs (AMD EPYC, Intel Xeon).", "HSE06 band edges of the host in our DFT code (4 atoms): 5 s on 16 vCPUs (AMD EPYC).", "HSE06 relaxation of the host's own cell in our DFT code (4 atoms): 30 s on 8 vCPUs (Intel Xeon).", "HSE06 band edges of the host in our DFT code (4 atoms): 15 s on 8 vCPUs (AMD EPYC).", "DD-RSH-CAM single point, with a search for lower states, in our DFT code (48 atoms): 278 s on 8 vCPUs (AMD EPYC).", "DD-RSH-CAM relaxation, with a search for lower states, in our DFT code, 3 runs (48 to 49 atoms): 220 to 754 s each on 8 vCPUs (Intel Xeon).", "DD-RSH-CAM band edges of the host in our DFT code (4 atoms): 12 s on 16 vCPUs (AMD EPYC).", "DD-RSH-CAM relaxation of the host's own cell in our DFT code (4 atoms): 20 s on 8 vCPUs (AMD EPYC).", "DD-RSH-CAM band edges of the host in our DFT code (4 atoms): 45 s on 8 vCPUs (Intel Xeon).", "HSE06 single point of a reference in our DFT code (1 atoms): 18 s on 8 vCPUs (AMD EPYC).", "r²SCAN+rVV10 single point, with a search for lower states, in our DFT code, 2 runs (48 to 49 atoms): 52 to 53 s each on 8 vCPUs (Intel Xeon).", "r²SCAN+rVV10 single point of a reference in our DFT code (1 atoms): 6 s on 8 vCPUs (Intel Xeon)."]}